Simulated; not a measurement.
{"formula": "Nb2SiTe4", "space_group": "P2_1/c", "property": "point defect", "of": {"defect": "Sb on Te's site", "site": ["Te", "4e", 0.4362, 0.017, 0.6193]}, "method": {"name": "r²SCAN+rVV10 supercell at one k-point, searched from several starting structures in PBEsol, corrected for its size, and set against HSE06's band edges", "program": "VASP 6.6.1, with our DFT code for the band edges and the permittivity, and pydefect 0.10.1 for the correction", "known_error": "Twenty-four acceptors' levels were 0.26 eV from measured ones on average, and mostly too deep; formation energies were 0.5 eV off for Schottky and Frenkel pairs, nearly all in halides, and a like calculation of neutral oxygen vacancies was 0.8 eV off."}, "caution": "Some of these results are doubtful; see the notes after them.", "structure": {"cell": {"a": 6.36, "b": 7.924, "c": 15.003, "beta": 106.88}, "sites": [["Nb", "4e", 0.1466, 0.0367, 0.2497], ["Nb", "4e", 0.3536, 0.7124, 0.2501], ["Si", "4e", 0.2499, 0.1255, 0.7503], ["Te", "4e", 0.0631, 0.2347, 0.881], ["Te", "4e", 0.1156, 0.733, 0.8808], ["Te", "4e", 0.3845, 0.5176, 0.6188], ["Te", "4e", 0.4362, 0.017, 0.6193]], "relaxed_in": "r²SCAN+rVV10", "starting_structure": "a calculated one from the Materials Project"}, "values": {"host_band_gap_eV": 0.38, "stable_charges": [0, -1], "transition_levels": [{"charges": "0/-1", "above_valence_band_eV": 0.06, "below_conduction_band_eV": 0.32}], "formation_energy_with_fermi_level_at_valence_band_top_eV": {"+1": 1.19, "0": 0.74, "-1": 0.8}, "formation_energy_with_fermi_level_in_mid_gap_eV": 0.61, "growth_for_these_energies": {"favours_the_defect": "most", "chemical_potentials_from_elements_at_0_K_eV": {"Sb": 0.0, "Te": -0.32}, "in_equilibrium_with": ["elemental Sb", "solid NbSiSb (structure by analogy)", "solid Nb₄SiTe₄ from the Materials Project"]}, "unpaired_electrons": {"0": 1, "-1": 0}}, "ground_state": {"method": "r²SCAN+rVV10", "program": "our DFT code", "energy_above_hull_meV_per_atom": 0, "magnetic_order": "none"}, "notes_on_the_results": {"notes": ["Charges from +1 to −1 were calculated, in a supercell of 56 atoms whose images lie 10.2 Å apart. There, at one mean-value k-point, away from Γ, VASP relaxed ten defect structures with PBEsol, and then, with r²SCAN+rVV10, the best at each charge that the defect held. A relaxation stops, often at its first step in the second functional, once it is predicted to gain under 4 meV more in the first or 8 meV in the second, and that gain is counted. One that runs out of steps may have up to 50 meV left. The size correction (after Kumagai and Oba) uses a static permittivity of 9 to 23 by axis, from our DFT code's perturbation theory with r²SCAN. That functional gives this crystal a direct gap of only 0.41 eV, so the permittivity is a rough one, from a coarse k-mesh that avoids the points of high symmetry. Of three sites it is on the one that is lowest at a charge of −1, by 0.01 and 0.01 eV in PBEsol. Its other charges were started only there, and on another site its levels may differ. Of the four sites that Te has, only three were calculated.", "Aligned by the mean electrostatic potential, HSE06's valence-band top lies 0.13 eV below r²SCAN+rVV10's, and its conduction-band bottom 0.06 eV above r²SCAN+rVV10's, whose gap is 0.19 eV with the supercell's settings. These values leave out spin–orbit coupling, which hardly changes the ground state's gap. Unless it is said below, a deep level stays put while those edges move, so its depth changes by that edge's shift.", "No positive state was found to be stable in the gap (though the crossing (+1/0) lies only 0.44 eV inside the valence band).", "At a charge of −1, it has 1 Si at 2.67 Å and 3 Nb at 2.88 to 3.01 Å, where Te had 1 Si at 2.71 Å and 3 Nb at 2.83 to 2.95 Å. At a charge of 0, with one unpaired electron and 87% of the atoms' spin on eight Nb, it has 1 Si at 2.66 Å and 3 Nb at 2.86 to 3.01 Å, where Te had 1 Si at 2.71 Å and 3 Nb at 2.83 to 2.95 Å.", "At a charge of +1, where it isn't stable, the last carriers may be the band's own, which only so small a cell holds near the defect. Only the nearest neighbours are listed, so longer bonds may be left out.", "The remaining notes are on the crystal's structure and ground state.", "The ground state's band edges weren't searched for again with spin–orbit coupling, so its gap with that may be too wide.", "In r²SCAN+rVV10, a gap as narrow as this crystal's is often half the real one, or less."]}, "run_times": {"this_property": ["Our DFT code, r²SCAN single point (28 atoms, 18 k-points): 20 s on 4 vCPUs (AMD EPYC).", "Our DFT code, r²SCAN single point (28 atoms, 60 k-points): 23 s on 16 vCPUs (AMD EPYC).", "Our DFT code, r²SCAN single point with band energies, 2 runs (28 atoms, 36 k-points): 29 s (bands at 26 k-points) and 50 s (bands at 92 k-points) on 16 vCPUs (AMD EPYC).", "Our DFT code, HSE06 single point with band energies, 3 runs (28 atoms, 16 k-points): from 5.5 min (bands at 3 k-points) to 8.8 min (bands at 9 k-points) on 32 vCPUs (AMD EPYC), summing to 23 min.", "Our DFT code, HSE06 single point (28 atoms, 16 k-points): 3.8 min on 32 vCPUs (AMD EPYC).", "Our DFT code, r²SCAN single point with band energies (28 atoms, 30 k-points, bands at 4 k-points): 14 s on 16 vCPUs (AMD EPYC).", "Our DFT code, r²SCAN DFPT permittivity and Born charges with their ground state (28 atoms, 18 k-points): 17 min on 16 vCPUs (AMD EPYC).", "Our DFT code, r²SCAN DFPT Γ-point phonons with their ground state (28 atoms, 18 k-points): 2.8 h on 16 vCPUs (AMD EPYC).", "pydefect, finite-size charge corrections, 10 runs: 3 to 4 s each on 4 vCPUs (AMD EPYC), summing to 33 s.", "Its runs, timed or not, include those on the perfect crystal, and any on an element, but not those behind its hull of competing phases."]}}